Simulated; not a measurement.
{"formula": "EuPd2Bi2", "space_group": "P4/nmm", "property": "Bader charges", "method": {"name": "r²SCAN+rVV10, with Bader's analysis of the density", "program": "our DFT code", "known_error": "In our tests on over 100 crystals, our DFT code's and VASP's mean charges of an element differed by 0.01 e in the median, and by about 0.3 e at most, in perchlorates, where our DFT code's match a calculation with all the electrons."}, "notes": ["Sites are numbered by element in the order of the structure's list, and are given only where an element's atoms differ by 0.05 e or more.", "A Bader charge is not an oxidation state: in a salt it's usually smaller, and in an alloy it also counts how the atoms share the space.", "Our own script averages the atoms' charges, and gives any maximum of the density on a bond between two like atoms of a non-metal or metalloid to those atoms.", "Electrons between the atoms, as in an electride, count as an atom's unless the density has a maximum there.", "The values leave out spin–orbit coupling.", "The remaining notes are on the crystal's structure and ground state.", "A real form can lie above another if it is made at high pressure or temperature. DFT can also misrank two forms, as r²SCAN puts rutile above anatase, and hcp Co above bcc.", "r²SCAN can make the volume of a compound of divalent Eu 5% too small.", "r²SCAN puts europium's filled 4f states too high, which often closes a gap."], "caution": "The crystal's structure or ground state is in some doubt; see the notes after the results.", "values": {"mean_charges_e": {"Eu": 1.39, "Pd": -0.67, "Bi": -0.02}, "charges_of_unlike_sites_e": {"Pd1": -0.61, "Pd2": -0.74, "Bi1": 0.03, "Bi2": -0.08}, "mean_basin_volumes_Å3": {"Eu": 22.4, "Pd": 22.8, "Bi": 27.6}}, "structure": {"origin_choice": 2, "cell": {"a": 4.774, "c": 10.812}, "sites": [["Eu", "2c", 0.25, 0.25, 0.2351], ["Pd", "2a", 0.75, 0.25, 0], ["Pd", "2c", 0.25, 0.25, 0.6295], ["Bi", "2b", 0.75, 0.25, 0.5], ["Bi", "2c", 0.25, 0.25, 0.8745]], "relaxed_in": "r²SCAN+rVV10", "starting_structure": "a calculated one from the Materials Project"}, "ground_state": {"method": "r²SCAN+rVV10", "program": "our DFT code", "energy_above_hull_meV_per_atom": 31, "magnetic_order": "antiferromagnetic"}, "notes_on_the_results": {"notes": ["The remaining notes are on the crystal's structure and ground state.", "Another structure of this formula, one built by analogy with a form of SrPd₂Bi₂, in space group P2_1/m, lies 6 meV per atom below the crystal.", "Spin–orbit coupling takes the ground state's density of states at the Fermi level from 0.53 to 0.77 per eV per atom. So large a change may come from a sharp peak, and is then unreliable.", "r²SCAN+rVV10 can choose the wrong magnetic order in a metal."]}, "run_times": {"this_property": ["Our DFT code, r²SCAN+rVV10 single point with Bader charges (20 atoms, 192 k-points, spin-polarised): 95 s on 16 vCPUs (AMD EPYC)."]}}